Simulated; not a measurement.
{"formula": "ScZr2TiO", "space_group": "P4/mmm", "property": "magnetic moments under pressure", "method": {"name": "r²SCAN, from cells of slightly less and more volume with the shape and atoms relaxed, at 0 K", "program": "dft", "known_error": "In our tests of r²SCAN on three strongly magnetic metals, the net moment's fall with pressure was within 12% of the measured one in two of them, but three times too small in YFe₂, and in 29 crystals whose d ln m/d ln V was 1 or more, another meta-GGA found no magnetic order in half, and typically differed by a factor of two in the rest."}, "notes": ["The remaining notes are on the crystal's structure and ground state.", "r²SCAN can give a metal moments that are too large, or that the real one lacks, and can choose the wrong order."], "structure": {"cell": {"a": 4.538, "c": 4.315}, "sites": [["Sc", "1a", 0, 0, 0], ["Zr", "2e", 0, 0.5, 0.5], ["Ti", "1c", 0.5, 0.5, 0], ["O", "1b", 0, 0, 0.5]], "relaxed_in": "r²SCAN", "starting_structure": "a calculated one from the Alexandria database"}, "values": {"log_moment_slope_with_log_volume": 2.67, "hydrostatic_bulk_modulus_GPa": 122}, "ground_state": {"method": "r²SCAN", "program": "dft", "energy_above_hull_meV_per_atom": 92, "magnetic_order": "antiferromagnetic"}, "notes_on_the_results": {"notes": ["With 2% less and more volume (steps of 0.02 in ln V), and the shape and atoms relaxed, in the same magnetic order, the pressure changes by +2.51 and −2.35 GPa, which is a bulk modulus of 122 GPa. Each 1% of volume changes a by 0.31% and c by 0.38%.", "The integral of the spin density's size, which is 0.29 μB per atom, changes by −6.00% when squeezed and by +4.69% when stretched, so d ln m/d ln V is 2.67."]}, "run_times": {"this_property": ["r²SCAN relaxation in a fixed cell, 5 runs (10 atoms, 8×8×8 k-mesh, spin-polarised, 1 step): 13 to 23 s each on 16 vCPUs (Intel Xeon), summing to 81 s."]}}